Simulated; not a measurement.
{"property": "adsorption energy", "adsorbate": "H2Se", "adsorbate_name": "hydrogen selenide", "adsorbate_formula": "H2Se", "surface": "bare Mo(110)", "series": ["Adsorption of the hydrides of Ge, As, Se and Br on bare Mo(110), changing the element", "Adsorption of the hydrides of group 16 on bare Mo(110), changing the element", "Adsorption of H2Se on the close-packed faces of bare metals, changing the metal", "Adsorption of H2Se on the metals, nitrides and oxides that meet in selective deposition, changing the surface"], "definition": "The energy of the slab with one adsorbate, less those of the relaxed clean slab and the free adsorbate, so that a negative one means binding. It has no zero-point, thermal or spin–orbit term.", "method": "Plane-wave PAW DFT, with a dipole correction and Gaussian smearing of 0.2 eV, extrapolated to none. r²SCAN+rVV10 relaxed the slabs at a cutoff of 570 eV with a Γ-centred 3×3 mesh. rev-vdW-DF2, vdW-DF2 and RPBE each relaxed the lowest structure and its references again, with no search of its own (so a looser form may be lower in it) and with the slab scaled to its own lattice, at 510 eV (570 for vdW-DF2). The free adsorbate is in a box, at Γ with 0.01 eV of smearing. The DFT code's cutoffs are the middle of a smooth edge, and its single points have its search for lower electronic states. The slab's runs have no spin.", "slab": "The slab was cut from the bulk crystal, with 4 atomic layers. The lowest 2 are held at the bulk's places. Its cell has 64 Mo, and one adsorbate on one side, which is 0.89 per nm².", "search": "The learned potential PET-MAD with D3 and another learned potential proposed poses from 208 starts and 24 further moves. DFT took a few steps in 12 trials, and went on to relax 4. The search was for the whole molecule, and didn't look for its reactions, whose products may lie much lower. Starts were put in contact, so a barrier may lie between the gas and a structure here.", "known_errors": "Against 16 measured energies of NH₃ and small organic molecules on Cu, Ag, Au and Pt, r²SCAN+rVV10 failed our check. It missed them by 0.22 eV on average (31% of their mean), always binding too strongly, and changes between like cases by 0.22 eV (42%). The other methods' errors in the energies were 11% in rev-vdW-DF2, 34% in vdW-DF2 and 55% in RPBE (4 cases). None of those adsorbates had Se. Against the RPA on its own structures, on Cu, Ru, Mo and TiN, r²SCAN+rVV10 bound molecules more strongly by 0.42 eV on average (44%, in 38 cases), and atoms and radicals by 0.45 eV (12%, in 17). rev-vdW-DF2 did so by 21% and 13%. In 70 random cases, two searches that were at least as thorough as this one differed by over 0.05 eV in five (by up to 1.2 eV, or about 50%), and in a sixth only one of them found a minimum with the molecule whole. So a lower structure is missed in a few per cent or more. In 25 cases, 1.3 to 2 times the area moved the energy by 0.02 eV on average (1%), and 0.19 at most. On ten metallic faces two more held layers moved CO's and O's energies by 0.06 eV on average (2%), and by 0.13 at most.", "adsorption_energy_eV": {"r²SCAN+rVV10": -1.2, "rev-vdW-DF2": -1.07, "vdW-DF2": -0.52, "RPBE": -0.51}, "agreement": "The 4 functionals agree on the sign. They span 0.69 eV, or 57% of r²SCAN+rVV10's value.", "lower_product_from_another_start": {"about": "So in r²SCAN+rVV10 the whole adsorbate is at best metastable. The barrier to this wasn't calculated and may be high, and other products may lie lower.", "binding": "It is split into Se (bonded to the surface's Mo) and 2 × H (bonded to the surface's Mo). Within the adsorbate 2 Se–H bonds opened.", "energy_from_the_same_zero_eV": {"r²SCAN+rVV10": -5.26, "rev-vdW-DF2": -4.83, "vdW-DF2": -4.03, "RPBE": -4.14}}, "log10_of_the_desorption_rate_per_s": {"about": "Only an estimate, which takes the binding energy for the barrier. Its prefactor of 1e15 per second is assumed, and could be off by two or three powers of ten. Each 0.1 eV of error in the energy is about another, and r²SCAN+rVV10 mostly binds too strongly, so the true rate is probably higher, and may lie outside the range. A reaction may come first.", "150 °C": {"r²SCAN+rVV10": 1, "range_over_the_functionals": [1, 9]}, "300 °C": {"r²SCAN+rVV10": 4, "range_over_the_functionals": [4, 11]}}, "in_r²SCAN+rVV10": {"geometry": {"about": "A bond here is a distance within 0.4 Å of the sum of two covalent radii, or 0.3 Å with H.", "binding": "Its Se is bonded to 2 Mo of the surface.", "bonds_to_the_surface": {"adsorbate Se (which had bonds to 2 H) to surface Mo": {"ang": [2.59, 2.59], "bond_index_ICOBI": [0.38, 0.38]}}, "height_of_its_lowest_Se_over_the_outermost_Mo_ang": 2.22, "its_most_changed_bonds_free_and_adsorbed_ang": {"Se–H": [[1.463, 1.495], [1.463, 1.495]]}, "angles_free_and_adsorbed_deg": {"at its bonded Se": [[90.7], [93.0]]}, "largest_move_in_the_slab_but_for_H_ang": {"Mo": 0.09}, "shortest_distance_to_its_periodic_images_ang": 8.85}, "parts_of_the_energy_eV": {"straining_the_slab": 0.09, "straining_the_adsorbate": 0.03, "joining_the_two_in_those_shapes": -1.32}, "rVV10's_term_within_the_whole_eV": -0.26, "bader_charges_e": {"net_on_the_adsorbate's_atoms": -0.15, "at_its_closest_bonds_before_and_after": {"adsorbate Se (which had bonds to 2 H)": [0.15, -0.03], "surface Mo": [-0.07, 0.06]}}, "dipole_of_the_free_adsorbate_debye": 0.66, "work_function_clean_and_covered_eV": [4.74, 4.15], "d_band_centre_of_the_clean_site_from_the_fermi_level_eV": {"Mo": -0.22}, "vibrations": {"about": "Harmonic and unscaled. The slab is fixed but for atoms bonded to the adsorbate (unless 6.5 or more times as heavy as their partner), so some modes are partly the slab's. The zero-point change is with all of it fixed. The adsorbed list has only modes with over 12% of their kinetic energy on the adsorbate. Modes against the surface are rough, and those under 100 cm⁻¹ aren't listed.", "free_per_cm": [2440, 2426, 1061], "adsorbed_per_cm": [2139, 2107, 1024, 493, 400, 338, 216, 200, 115], "change_of_zero_point_energy_on_adsorption_eV": 0.05}, "structure": {"about": "In Å, from the slab's nearest atom, with z along the outward normal.", "cell_ang": [[10.891, 0.0, 0.0], [-3.63, 10.268, 0.0], [0.0, 0.0, 24.0]], "adsorbate": ["Se 0.50 -1.32 2.17", "H 1.53 -0.99 3.20", "H -0.54 -1.65 3.19"], "nearest_atoms_of_the_slab": ["Mo 0.00 0.00 0.00", "Mo 1.00 -2.65 0.00", "Mo -1.80 -2.62 -0.09", "Mo 2.80 -0.03 -0.09", "Mo -2.70 -0.04 -0.06", "Mo 3.70 -2.61 -0.06", "Mo -0.85 -1.33 -2.18", "Mo 1.85 -1.32 -2.18", "Mo -0.86 2.53 -0.06", "Mo 1.86 -5.17 -0.06"]}}, "as_the_other_functionals_relaxed_it": {"rev-vdW-DF2": {"lattice_longer_by_percent": 0.1, "bond_from_its_Se_to_Mo_ang": 2.6}, "vdW-DF2": {"lattice_longer_by_percent": 2.7, "bond_from_its_Se_to_Mo_ang": 2.75}, "RPBE": {"lattice_longer_by_percent": 1.0, "bond_from_its_Se_to_Mo_ang": 2.63}}, "orbital_levels_from_the_vacuum_eV": {"about": "An empty level within 1.2 eV of the vacuum is left out.", "r²SCAN+rVV10": {"free_adsorbate": {"highest_filled": -6.19}}}, "runs_below": "They are those on the slab with its adsorbate, and any that ran out of memory. The references' had like inputs, and are left out with their warnings. The first steps were stopped after six on purpose, which the DFT code can call a failure.", "run_times": ["relaxations with a learned potential, and not DFT (67 atoms): 21 s on one shared H100.", "search for poses with the learned potential PET-MAD-S 1.6.0 and D3 (67 atoms): 487 s on 16 vCPUs (AMD EPYC).", "r²SCAN+rVV10 first steps from several poses in the DFT code, 4 runs (67 atoms): 639 to 3,218 s each on 8 vCPUs (AMD EPYC, Intel Xeon).", "r²SCAN+rVV10 relaxation, 2 runs (67 atoms): 738 to 1,144 s each on 8 vCPUs (AMD EPYC, Intel Xeon).", "r²SCAN+rVV10 forces at displaced structures, for vibrations, in the DFT code (67 atoms): 3,400 s on 8 vCPUs (AMD EPYC).", "r²SCAN+rVV10 single point, 2 runs (67 atoms): 576 to 636 s each on 8 vCPUs (AMD EPYC, Intel Xeon).", "rev-vdW-DF2 relaxation, 2 runs (67 atoms): 128 to 360 s each on 8 vCPUs (AMD EPYC).", "rev-vdW-DF2 single point, 2 runs (67 atoms): 90 to 133 s each on 8 vCPUs (AMD EPYC, Intel Xeon).", "vdW-DF2 relaxation, 2 runs (67 atoms): 230 to 909 s each on 8 vCPUs (AMD EPYC, Intel Xeon).", "vdW-DF2 single point, 2 runs (67 atoms): 337 to 428 s each on 8 vCPUs (Intel Xeon).", "RPBE relaxation, 2 runs (67 atoms): 162 to 357 s each on 8 vCPUs (AMD EPYC, Intel Xeon).", "RPBE single point, 2 runs (67 atoms): 104 to 152 s each on 8 vCPUs (AMD EPYC, Intel Xeon)."]}